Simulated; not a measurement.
{"formula": "Mo2FeNi", "space_group": "P4/mmm", "property": "optical response and colour of a metal", "method": {"name": "r²SCAN", "program": "dft", "known_error": "In our tests on 21 metals, its reflectance near 633 nm missed the measured one by 4 percentage points in the median, but by 19 to 28 in copper, TiN and AuAl₂, and in an earlier test by 38 in VN."}, "notes": ["The spectrum is that of independent particles, without local fields or spin–orbit coupling. The free electrons' damping isn't calculated, but taken as 0.1 eV. The transitions between bands are smeared by 0.1 eV, and their lifetimes, which would smooth peaks and dips, are left out.", "A reflectance is a flat surface's at normal incidence, and the colour is that of its mirror reflection in daylight. They and ε are means over polarisations. The film is free-standing and has that mean ε, and the sunlight is AM1.5G. The sphere is far smaller than the wavelength, and a value for a range is a mean over photon energy.", "These are the figures of the magnetic order that is given, and can change much with that order. The plasma energy and colour can be far off if the moments are false.", "The lowest plasmon is taken as the first energy at which ε₁ rises through zero with an ε₂ under 2, or under 5 if that zero is sharp. The strongest peak of energy loss can lie far higher. Over 8 eV ε₁ often grazes zero, so the plasmon can be many eV wide, and another zero could have counted. Its energy hasn't been tested against measurement.", "The remaining notes are on the crystal's structure and ground state.", "r²SCAN puts the magnetic metals Cr, Fe and Co too low in energy beside many of their compounds, so one that has been made can seem unstable, most of all where that element is among its competing phases.", "r²SCAN can give a metal moments that are too large, or that the real one lacks, and can choose the wrong order."], "caution": "The crystal's structure or ground state is in some doubt; see the notes after the results.", "values": {"unscreened_plasma_energy_of_free_electrons_eV": 6.09, "least_unscreened_plasma_energy_over_polarisations_eV": 5.6, "polarisation_of_plasmon_and_onset": "across c", "lowest_plasmon_eV": 15.79, "interband_onset_eV": null, "reflectance_percent": {"450 nm": 61, "550 nm": 62, "633 nm": 62, "650 nm": 62}, "permittivity_at_633_nm": {"ε1": -3.0, "ε2": 30}, "interband_ε2": {"0.5 eV": 90, "0.75 eV": 60, "1 eV": 50, "1.25 eV": 45, "1.5 eV": 37, "2 eV": 30, "3 eV": 24, "5 eV": 11}, "plasmonic_quality_−ε1/ε2_at_633_nm": 0.1, "colour_CIELAB": {"L*": 83, "a*": 0, "b*": 0, "C*": 0}, "sunlight_absorbed_by_an_opaque_piece_percent": 33, "daylight_through_a_10_nm_film_percent": 14, "width_of_hyperbolic_range_eV": 0.0, "absorption_of_a_small_sphere_in_water_um2_per_um3": {"400 to 700 nm": 9.5, "700 to 1350 nm": 3.4}, "mean_interband_ε2_from_800_to_2500_nm": 53}, "structure": {"cell": {"a": 3.745, "c": 3.771}, "sites": [["Mo", "2e", 0, 0.5, 0.5], ["Fe", "1a", 0, 0, 0], ["Ni", "1c", 0.5, 0.5, 0]], "relaxed_in": "r²SCAN", "starting_structure": "a calculated one from the Alexandria database"}, "ground_state": {"method": "r²SCAN", "program": "dft", "energy_above_hull_meV_per_atom": 197, "magnetic_order": "ferrimagnetic", "kind_of_order_is_decided_in_this_method": false}, "notes_on_the_results": {"notes": ["The free electrons' plasma energy is 6.09 eV (6.3 across c and 5.6 along c). The plasmon is given for light polarised across c, where the crystal conducts best. That polarisation's ε₁ first rises through zero at 10.23 eV, but with an ε₂ of 2.5 that is too damped to count as a plasmon. With such a loss a zero counts only if its width is under a fifth of its energy, and this one's width is 9.76 eV. The lowest zero that is sharp, or has little loss, is the plasmon at 15.79 eV.", "For light polarised across c, the ε₂ of the transitions between bands is already over 1 at 0.3 eV, the lowest energy that is looked at, so no onset is given. A clear window, in which it stays under 1 just above the plasmon, is looked for only where the plasmon lies under 5 eV.", "At 633 nm, by axis, ε is −4.8 + 32i across c and 0.69 + 26i along c. Depending on the polarisation, it reflects 64% across c and 57% along c, a contrast of 6 points by the unrounded values.", "The absorption of a small sphere of it in water has no strong, clear peak between 0.5 and 5 eV, but rises to 38 μm² per μm³ by 5 eV. The sphere's plasmon needs ε₁ near −3.5 and a small ε₂.", "From 1.91 eV to 2.20 eV, ε₁ is negative for one polarisation and positive for another. But to count as hyperbolic it has to be larger in size than ε₂ in both, and no such range is 0.05 eV wide. Within that stretch it comes nearest at 2.04 eV, where ε is −4.0 + 32i across c and 0.92 + 27i along c.", "The remaining notes are on the crystal's structure and ground state.", "The magnetic order is undecided, since the lowest states are too close to rank with confidence."]}, "run_times": {"this_property": ["r²SCAN single point with independent-particle optics (4 atoms, 3,888 k-points, 972-point k-mesh for the optics, 71 bands, k·p interpolation between the k-points, spin-polarised): 2.1 min on 4 vCPUs (Intel Xeon)."]}}